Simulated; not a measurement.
{"formula": "CaGa2Al6", "space_group": "P4/mmm", "property": "relaxed structure and formation energy", "method": {"name": "r²SCAN", "program": "dft", "known_error": "On alloys and other crystals with few anions or none in our tests, it missed measured formation enthalpies by 0.05 eV per atom and volumes by 1.5% on average. Its competing phases and elements may have used any of our builds. Put on one zero, their energies agreed within 0.13 meV per atom in nine of ten, but about one magnetic run in fifty ended in another state."}, "notes": ["A learned potential took the relaxation's first steps, and DFT finished it. No distortion of lower symmetry was looked for, except any that an order of spins or orbitals brings, so the crystal may be unstable against one.", "The hull is built from a list of measured and predicted phases of these elements, in the same method. Most of those were relaxed by a learned potential and then loosely by DFT, which in a few left the potential's cell as it was.", "The states at the Fermi level are averaged over about 0.1 eV.", "A label such as Al1 counts that element's sites, in the structure's order.", "The formation energy is relative to fcc Ca, α-Ga and fcc Al.", "Our list of phases has no other structure of this formula, so none was compared."], "values": {"formation_energy_eV_per_atom": -0.177, "energy_above_hull_meV_per_atom": 48, "cohesive_energy_eV_per_atom": 3.43, "band_gap_eV": 0.0, "states_at_fermi_level_per_eV_per_atom": 0.34, "unenhanced_sommerfeld_coefficient_mJ_per_K2_per_mol_of_atoms": 0.8, "density_g_per_cm3": 3.5, "volume_Å3_per_atom": 18.01, "magnetic_order": "none", "dimensions_of_bonding": 3, "is_polar": false, "nearest_neighbours_Å": {"Ga–Ga": 2.48, "Ga–Al": 2.61, "Al–Al": 2.84, "Ca–Ga": 3.15}, "neighbours": {"Ca": "8 Ga at 3.15 Å and 8 Al at 3.52 Å", "Ga": "1 Ga at 2.48 Å, 4 Al at 2.61 Å and 4 Ca at 3.15 Å", "Al1": "12 Al (8 at 2.84 and 4 at 2.89 Å) [cuboctahedron]", "Al2": "12 Al (8 at 2.84 and 4 at 2.89 Å) [cuboctahedron]", "Al3": "2 Ga at 2.61 Å, 8 Al (4 at 2.84 and 4 at 2.89 Å) and 2 Ca at 3.52 Å"}, "lowest_mixture_of_other_formulas": [{"formula": "CaGa2Al2", "space_group": "I4/mmm", "share_of_atoms": 0.556, "formation_energy_eV_per_atom": -0.405, "structure_is_from": "the Materials Project"}, {"formula": "Al", "share_of_atoms": 0.444}], "energy_above_that_mixture_meV_per_atom": 48}, "structure": {"cell": {"a": 4.091, "c": 9.686}, "sites": [["Ca", "1a", 0, 0, 0], ["Ga", "2h", 0.5, 0.5, 0.1281], ["Al", "1b", 0, 0, 0.5], ["Al", "1d", 0.5, 0.5, 0.5], ["Al", "4i", 0, 0.5, 0.2962]], "relaxed_in": "r²SCAN", "before_relaxation": {"source": "a calculated one from the Alexandria database", "space_group": "P4/mmm", "cell": {"a": 4.129, "c": 9.778}, "sites": [["Ca", "1a", 0, 0, 0], ["Ga", "2h", 0.5, 0.5, 0.1286], ["Al", "1b", 0, 0, 0.5], ["Al", "1d", 0.5, 0.5, 0.5], ["Al", "4i", 0, 0.5, 0.2981]]}}, "notes_on_the_results": {"notes": ["No moments survive from a start with parallel spins."]}, "run_times": {"relaxation_and_ground_state": ["The learned potential PET-MAD, first guess at the structure, which DFT may not use (9 atoms): 14 s on 4 vCPUs (AMD EPYC).", "r²SCAN single point, 4 runs (9 atoms): from 7 s (196 k-points, light settings) to 11 s (64 k-points, spin-polarised) on 4 vCPUs (AMD EPYC), summing to 37 s.", "r²SCAN relaxation (9 atoms, 256 k-points, 6 steps): 18 s on 4 vCPUs (AMD EPYC).", "r²SCAN relaxation (9 atoms, 576 k-points, 5 steps): 10 s on 16 vCPUs (AMD EPYC).", "r²SCAN single point with band energies (9 atoms, 256 k-points, bands at 148 k-points): 6 s on 16 vCPUs (AMD EPYC).", "Together these used 8.9 vCPU-minutes."]}}